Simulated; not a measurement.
{"formula": "Zr2GaN", "space_group": "P6_3/mmc", "property": "Bader charges", "method": {"name": "r²SCAN, with Bader's analysis of the density", "program": "our DFT code", "known_error": "In our tests on over 100 crystals, our DFT code's and VASP's mean charges of an element differed by 0.01 e in the median, and by about 0.3 e at most, in perchlorates, where our DFT code's match a calculation with all the electrons."}, "notes": ["A Bader charge is not an oxidation state: in a salt it's usually smaller, and in an alloy it also counts how the atoms share the space.", "Our own script averages the atoms' charges, and gives any maximum of the density on a bond between two like atoms of a non-metal or metalloid to those atoms.", "Electrons between the atoms, as in an electride, count as an atom's unless the density has a maximum there."], "values": {"mean_charges_e": {"Zr": 1.55, "Ga": -1.14, "N": -1.97}, "mean_basin_volumes_Å3": {"Zr": 14.2, "Ga": 23.6, "N": 12.4}}, "structure": {"cell": {"a": 3.263, "c": 13.978}, "sites": [["Zr", "4f", "1/3", "2/3", 0.5906], ["Ga", "2c", "1/3", "2/3", 0.25], ["N", "2a", 0, 0, 0]], "relaxed_in": "r²SCAN", "starting_structure": "a calculated one, made by putting other elements into a structure from the Materials Project or the Crystallography Open Database and relaxing it with the learned potential PET-OMat"}, "ground_state": {"method": "r²SCAN", "program": "our DFT code", "energy_above_hull_meV_per_atom": 69, "magnetic_order": "none"}, "run_times": {"this_property": ["Our DFT code, r²SCAN single point with Bader charges (8 atoms, 900 k-points): 23 s on 4 vCPUs (AMD EPYC)."]}}